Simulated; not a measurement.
{"material": "amorphous SiO₂/largely crystalline HfO₂ with an oxide layer of Ce, at 10.9×10¹⁴ cations/cm²", "family": "thinner and thicker dipole layers between amorphous silica and largely crystalline hafnia", "design": {"dopant": "Ce", "codopant": null, "share": 50, "cations": 12}, "added_cations_1e14_per_cm2": {"Ce": 10.88}, "method": "Learned potentials made this structure. NEP89 quenched the two films, and PET-MAD relaxed them, and then, with every mass set to 25 u, melted the middle of the stack at 5000 K, held it at 3200 K for 4.5 ps, cooled it to 1400 K in 9 ps and then to 100 K, and relaxed it. r²SCAN at 500 eV (PAW, Γ point, dipole correction) then relaxed it for up to 12 steps, towards 0.12 eV/Å. Atoms tagged 0 stayed where the potentials put them, and those tagged 2 moved as one body. The undoped stacks' and crystalline oxides' values were calculated beforehand in the DFT code, with the same PAW files. A threshold shift is the vacuum step of a blank, which is the same stack with a layer of HfO₂, less this stack's. The blank's layer has as many cations as this one. What HSE06 adds to the blank is taken from a blank with eight. No cell was tested for whether bonds still join the silica to the hafnia.", "check_against_measurements": "At this dose the method failed its check. With La, Al and Y, mean shifts from the blank were 0.37 V off, where predicting no shift gives 0.29, though the three came out in the measured order. From the stack with no layer, which wasn't the check's zero, they were 0.20 V off. The measured values were interpolated or scaled from other doses, and the other elements and quantities are unchecked at this one. No measured shift was compared for Ce.", "limits": "There is no silicon channel, gate metal or fixed charge, and the layer was put at the interface by hand. The potentials have no explicit long-range electrostatics. PET-MAD's energies favour large dipoles more than r²SCAN's do, so it probably exaggerates differences between layers. The slab's free faces can set its gap. The melt's height is fixed by an assumed volume for each oxide, which the added thickness mostly repeats.", "note": "This is one small glass. Its step scatters from glass to glass by 0.6 to 1.2 V, depending on the layer, so only the mean of many is a prediction. A state's shares are as the DFT code divides it among the atoms, and another division would give other shares.", "zero_of_the_shifts": "The blank only adds HfO₂ to HfO₂, which should shift nothing, yet its vacuum step lies 0.41 ± 0.05 V from that of the stack with no layer, for an unknown cause. So the zero of these shifts is unsure by about that much, and those from the blank were mostly more negative than the measured ones.", "threshold_shift_of_all_cells_V": {"mean": -0.742, "standard_error": 0.063, "cells": 125, "mean_from_the_stack_with_no_layer": -0.341}, "r2SCAN": {"vacuum_step_hafnia_less_silica_eV": -0.298, "slab_gap_eV": 0.421, "highest_filled_state_shares": {"O": 0.95, "Si": 0.0, "Hf": 0.04, "Ce": 0.01}, "lowest_empty_state_shares": {"O": 0.04, "Si": 0.0, "Hf": 0.0, "Ce": 0.96}, "threshold_shift_V": -1.557, "largest_force_left_eV_per_angstrom": 0.091, "dopants": {"Ce": {"effective_coordination_number": 5.13, "oxygen_bond_angstrom": 2.226, "share_of_its_oxygens_on_Si": 0.32, "share_of_its_oxygens_on_Hf": 0.56}}, "Si_O_Si_bridges": 41, "oxygens_on_one_Si": 14, "O_O_bonds": 0}, "structure_from_the_learned_potentials": {"cell_angstrom": [10.5, 10.5, 31.0], "elements": "O O Si O O Si O Si Si O O O Si O O O O O O O O O O Si O O O O O Si Si O Si Si O O O O Si O O O O Si Si O Si Si Si O O Si Si O Si O O O Si O O O Si O Si O O Si O O O Si O O Hf O O O Hf O Hf O O O O O O Hf O O Hf O O O O O Hf O Hf O Hf O Hf O Hf Hf O Hf Hf Hf O Hf O O Hf O O Hf O Hf O Hf O O O O O O O O Hf Hf O Hf O O O O Hf O Hf O O O Ce Ce O O Ce Ce O Ce O O O O O O Ce O Ce Ce O O O Ce O O O O Ce O O Ce O O O O Ce O", "tags": "101110010000011110111100011001100101111000100010100000101101001000011010121221211211122112111121122211222212222121212122112212211112111222211212111111111111111111111111111111111111", "positions_angstrom": [[5.586, 2.397, 15.952], [4.267, 9.809, 8.714], [3.676, 1.224, 11.499], [3.138, 4.009, 18.571], [10.353, 2.148, 11.26], [1.011, 0.326, 6.667], [6.202, 9.382, 6.794], [7.926, 8.537, 13.006], [4.406, 6.244, 7.136], [1.91, 1.123, 5.565], [3.037, 5.492, 7.526], [6.726, 3.792, 5.106], [10.164, 8.204, 6.554], [0.925, 6.365, 10.115], [7.187, 9.451, 14.046], [3.107, 9.461, 20.227], [1.24, 7.156, 13.117], [7.624, 4.59, 7.524], [2.249, 9.044, 10.242], [5.618, 9.065, 16.356], [3.262, 6.078, 11.01], [3.018, 1.114, 10.008], [8.337, 10.475, 7.784], [10.288, 6.881, 9.096], [7.386, 8.302, 8.833], [2.037, 4.084, 9.315], [9.547, 8.379, 13.106], [5.408, 3.419, 7.388], [9.9, 5.67, 8.09], [6.144, 6.242, 12.28], [7.063, 5.367, 18.032], [10.489, 1.35, 7.372], [3.357, 1.663, 6.092], [2.038, 5.201, 10.506], [8.288, 2.269, 6.452], [1.344, 4.33, 11.761], [4.021, 5.309, 16.154], [8.946, 8.181, 18.068], [7.605, 7.792, 10.306], [9.252, 4.658, 5.602], [2.946, 2.609, 7.373], [0.332, 9.541, 5.941], [4.011, 10.256, 12.07], [2.288, 4.052, 7.702], [7.985, 3.82, 6.134], [8.599, 2.178, 9.088], [8.946, 2.776, 10.632], [4.647, 9.438, 7.173], [2.788, 10.196, 9.248], [0.233, 6.815, 5.919], [1.908, 10.267, 7.891], [6.268, 4.406, 8.377], [8.918, 1.454, 7.691], [4.84, 5.424, 5.77], [1.02, 2.766, 12.256], [10.433, 8.205, 8.168], [6.636, 6.641, 17.11], [6.245, 3.81, 9.839], [7.622, 9.087, 7.448], [9.107, 7.124, 10.241], [4.16, 0.255, 6.32], [5.475, 5.844, 8.344], [0.541, 8.47, 13.833], [4.175, 7.852, 6.926], [10.364, 5.351, 6.558], [8.543, 8.26, 6.395], [1.026, 4.237, 6.7], [6.208, 3.264, 11.361], [8.095, 2.076, 14.966], [4.233, 2.712, 5.176], [7.593, 2.412, 11.52], [5.255, 3.833, 5.791], [0.3, 5.814, 20.061], [6.723, 0.729, 25.834], [6.892, 2.551, 21.696], [6.726, 4.229, 25.844], [1.471, 0.727, 25.834], [8.06, 0.792, 22.05], [2.767, 9.47, 25.465], [7.637, 8.938, 11.444], [6.938, 5.926, 21.758], [9.493, 2.477, 24.074], [5.599, 0.654, 22.144], [3.247, 7.862, 15.996], [0.269, 3.616, 17.599], [9.164, 7.729, 25.886], [6.771, 5.976, 23.882], [1.543, 2.125, 18.213], [5.589, 7.789, 22.273], [6.768, 9.479, 23.876], [4.375, 4.341, 20.227], [9.487, 4.989, 14.17], [5.675, 9.326, 20.261], [8.089, 7.618, 21.751], [6.772, 2.486, 23.88], [0.495, 4.224, 22.304], [1.603, 5.892, 21.738], [1.519, 5.973, 23.882], [2.77, 2.473, 25.468], [6.723, 7.73, 25.835], [6.978, 9.461, 21.804], [2.942, 6.16, 20.058], [8.019, 9.476, 25.46], [4.239, 9.472, 24.074], [0.105, 0.727, 24.36], [8.02, 2.475, 25.464], [0.418, 0.768, 22.232], [8.02, 5.976, 25.467], [2.768, 5.971, 25.469], [0.105, 7.726, 24.361], [3.913, 7.723, 25.892], [4.332, 0.631, 20.42], [3.918, 4.222, 25.894], [1.178, 7.843, 18.096], [5.354, 7.724, 24.364], [0.442, 2.681, 20.163], [4.242, 5.974, 24.081], [3.692, 9.601, 17.249], [1.471, 7.723, 25.837], [0.108, 4.226, 24.364], [2.44, 1.926, 12.355], [1.786, 9.488, 21.79], [9.164, 0.724, 25.885], [9.491, 9.477, 24.069], [0.391, 9.482, 20.282], [3.912, 0.718, 25.887], [1.522, 2.483, 23.881], [2.661, 2.539, 16.474], [2.934, 4.131, 21.624], [2.838, 7.688, 22.056], [4.24, 7.758, 20.592], [5.359, 4.226, 24.368], [4.205, 7.858, 18.405], [1.765, 2.456, 21.755], [2.936, 0.733, 22.062], [4.244, 2.476, 24.081], [1.518, 9.474, 23.878], [9.167, 4.224, 25.888], [5.353, 0.724, 24.362], [8.1, 4.296, 21.599], [4.364, 3.567, 16.961], [1.475, 4.226, 25.842], [2.72, 1.791, 19.835], [9.492, 5.976, 24.078], [9.395, 4.131, 19.514], [3.044, 8.196, 12.013], [1.554, 9.648, 13.382], [10.295, 0.959, 18.391], [6.86, 8.934, 18.195], [9.837, 5.763, 12.441], [0.131, 1.069, 15.732], [2.435, 6.393, 17.875], [9.121, 4.373, 10.851], [5.447, 6.051, 20.407], [4.931, 2.286, 11.594], [6.143, 4.609, 12.315], [5.322, 2.516, 20.342], [3.868, 0.14, 15.377], [2.059, 1.0, 14.886], [7.854, 10.377, 17.012], [9.65, 7.716, 20.144], [9.556, 3.192, 15.654], [5.619, 4.237, 22.229], [1.971, 0.135, 17.323], [8.108, 2.398, 19.947], [10.277, 9.709, 17.12], [0.348, 7.624, 22.161], [8.175, 9.564, 20.08], [8.22, 4.4, 17.426], [4.82, 0.301, 18.342], [6.474, 0.633, 15.414], [4.931, 6.981, 13.056], [5.729, 4.444, 18.337], [5.061, 7.104, 15.509], [7.82, 5.922, 19.438], [0.627, 2.783, 13.809], [0.266, 8.52, 15.403], [6.451, 6.739, 10.749], [9.536, 0.799, 20.466], [7.502, 6.877, 13.071]]}, "structure_after_r2SCAN": {"cell_angstrom": [10.5, 10.5, 31.0], "elements": "O O Si O O Si O Si Si O O O Si O O O O O O O O O O Si O O O O O Si Si O Si Si O O O O Si O O O O Si Si O Si Si Si O O Si Si O Si O O O Si O O O Si O Si O O Si O O O Si O O Hf O O O Hf O Hf O O O O O O Hf O O Hf O O O O O Hf O Hf O Hf O Hf O Hf Hf O Hf Hf Hf O Hf O O Hf O O Hf O Hf O Hf O O O O O O O O Hf Hf O Hf O O O O Hf O Hf O O O Ce Ce O O Ce Ce O Ce O O O O O O Ce O Ce Ce O O O Ce O O O O Ce O O Ce O O O O Ce O", "tags": "101110010000011110111100011001100101111000100010100000101101001000011010121221211211122112111121122211222212222121212122112212211112111222211212111111111111111111111111111111111111", "positions_angstrom": [[5.364, 2.196, 15.586], [4.267, 9.809, 8.714], [3.668, 1.176, 11.472], [3.059, 3.62, 18.425], [10.362, 2.082, 11.206], [1.011, 0.326, 6.667], [6.202, 9.382, 6.794], [7.936, 8.413, 12.958], [4.406, 6.244, 7.136], [1.91, 1.123, 5.565], [3.037, 5.492, 7.526], [6.726, 3.792, 5.106], [10.164, 8.204, 6.554], [0.927, 6.341, 10.096], [7.264, 9.319, 14.031], [3.06, 9.063, 19.976], [1.234, 6.964, 13.002], [7.624, 4.59, 7.524], [2.274, 8.962, 10.194], [5.548, 8.678, 16.208], [3.258, 6.014, 10.976], [2.979, 1.071, 10.0], [8.337, 10.475, 7.784], [10.288, 6.881, 9.096], [7.386, 8.302, 8.833], [2.027, 4.054, 9.307], [9.555, 8.218, 12.971], [5.408, 3.419, 7.388], [9.9, 5.67, 8.09], [6.159, 6.151, 12.22], [7.016, 4.977, 17.856], [10.489, 1.35, 7.372], [3.357, 1.663, 6.092], [2.005, 5.161, 10.496], [8.288, 2.269, 6.452], [1.329, 4.27, 11.74], [3.795, 4.991, 16.027], [8.857, 7.839, 17.829], [7.602, 7.728, 10.278], [9.252, 4.658, 5.602], [2.946, 2.609, 7.373], [0.332, 9.541, 5.941], [4.011, 10.207, 12.038], [2.288, 4.052, 7.702], [7.985, 3.82, 6.134], [8.599, 2.178, 9.088], [8.95, 2.72, 10.622], [4.647, 9.438, 7.173], [2.779, 10.156, 9.239], [0.233, 6.815, 5.919], [1.908, 10.267, 7.891], [6.268, 4.406, 8.377], [8.918, 1.454, 7.691], [4.84, 5.424, 5.77], [1.01, 2.698, 12.223], [10.433, 8.205, 8.168], [6.564, 6.242, 16.934], [6.258, 3.781, 9.826], [7.622, 9.087, 7.448], [9.102, 7.078, 10.23], [4.16, 0.255, 6.32], [5.475, 5.844, 8.344], [0.548, 8.294, 13.676], [4.175, 7.852, 6.926], [10.364, 5.351, 6.558], [8.543, 8.26, 6.395], [1.026, 4.237, 6.7], [6.211, 3.19, 11.33], [7.983, 1.783, 14.968], [4.233, 2.712, 5.176], [7.595, 2.345, 11.498], [5.255, 3.833, 5.791], [0.291, 5.434, 19.814], [6.681, 0.322, 25.621], [6.841, 2.142, 21.495], [6.684, 3.821, 25.631], [1.43, 0.32, 25.622], [8.008, 0.38, 21.864], [2.725, 9.062, 25.253], [7.58, 8.859, 11.428], [6.88, 5.549, 21.559], [9.451, 2.069, 23.862], [5.553, 0.247, 21.919], [3.12, 7.591, 15.75], [0.261, 3.362, 17.451], [9.123, 7.321, 25.674], [6.729, 5.568, 23.67], [1.488, 1.79, 18.073], [5.541, 7.376, 22.054], [6.726, 9.071, 23.664], [4.344, 3.937, 20.068], [9.38, 4.833, 14.158], [5.624, 8.898, 20.04], [8.046, 7.222, 21.519], [6.73, 2.078, 23.668], [0.429, 3.828, 22.064], [1.549, 5.485, 21.541], [1.478, 5.566, 23.67], [2.728, 2.065, 25.256], [6.682, 7.322, 25.623], [6.934, 9.052, 21.602], [2.889, 5.756, 19.885], [7.977, 9.068, 25.248], [4.198, 9.064, 23.862], [0.064, 0.319, 24.148], [7.978, 2.067, 25.252], [0.387, 0.367, 22.019], [7.978, 5.568, 25.255], [2.727, 5.563, 25.257], [0.063, 7.318, 24.149], [3.871, 7.315, 25.68], [4.293, 0.236, 20.223], [3.876, 3.814, 25.682], [1.034, 7.502, 17.927], [5.312, 7.316, 24.152], [0.41, 2.275, 19.976], [4.2, 5.566, 23.869], [3.567, 9.228, 17.11], [1.43, 7.315, 25.625], [0.067, 3.819, 24.152], [2.43, 1.863, 12.333], [1.736, 9.099, 21.566], [9.122, 0.316, 25.673], [9.449, 9.07, 23.856], [0.345, 9.124, 20.035], [3.87, 0.31, 25.675], [1.48, 2.075, 23.668], [2.565, 2.228, 16.315], [2.887, 3.728, 21.436], [2.801, 7.313, 21.855], [4.179, 7.351, 20.397], [5.317, 3.818, 24.156], [4.06, 7.4, 18.147], [1.727, 2.049, 21.565], [2.911, 0.32, 21.846], [4.203, 2.068, 23.868], [1.476, 9.066, 23.666], [9.126, 3.816, 25.676], [5.312, 0.316, 24.15], [8.054, 3.922, 21.4], [4.258, 3.272, 16.788], [1.433, 3.818, 25.63], [2.689, 1.395, 19.638], [9.45, 5.568, 23.866], [9.344, 3.744, 19.413], [3.078, 8.1, 11.957], [1.544, 9.461, 13.17], [10.165, 0.733, 18.148], [6.793, 8.542, 18.046], [9.797, 5.621, 12.476], [0.092, 0.796, 15.528], [2.234, 5.978, 17.776], [9.116, 4.314, 10.846], [5.399, 5.662, 20.178], [4.921, 2.231, 11.538], [6.14, 4.523, 12.301], [5.277, 2.109, 20.131], [3.802, -0.204, 15.294], [2.039, 0.76, 14.742], [7.746, 10.102, 16.944], [9.623, 7.332, 19.912], [9.506, 2.899, 15.596], [5.569, 3.84, 21.998], [1.886, -0.179, 17.202], [8.044, 2.017, 19.783], [10.169, 9.441, 16.974], [0.308, 7.226, 21.912], [8.132, 9.168, 19.878], [8.171, 4.008, 17.25], [4.815, -0.094, 18.111], [6.354, 0.372, 15.416], [4.942, 6.9, 12.97], [5.679, 4.044, 18.128], [4.928, 6.761, 15.432], [7.776, 5.543, 19.24], [0.563, 2.696, 13.747], [0.306, 8.341, 15.238], [6.472, 6.635, 10.693], [9.478, 0.402, 20.286], [7.512, 6.761, 13.012]]}, "run_times": ["melt and quench of 2 cells with the learned potential PET-MAD, 64 runs (180 atoms): 2,544 to 5,465 s each on 4 vCPUs (AMD EPYC, Intel Xeon).", "r²SCAN relaxation, 127 runs (180 atoms): 558 to 12,392 s each on 16 vCPUs (AMD EPYC, Intel Xeon).", "HSE06 single point, 4 runs (180 atoms): 775 to 987 s each on 16 vCPUs (AMD EPYC, Intel Xeon)."]}